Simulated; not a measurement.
{"material": "amorphous SiO₂/largely crystalline HfO₂ with an oxide layer of Tb, at 10.9×10¹⁴ cations/cm²", "family": "thinner and thicker dipole layers between amorphous silica and largely crystalline hafnia", "design": {"dopant": "Tb", "codopant": null, "share": 50, "cations": 12}, "added_cations_1e14_per_cm2": {"Tb": 10.88}, "method": "Learned potentials made this structure. NEP89 quenched the two films, and PET-MAD relaxed them, and then, with every mass set to 25 u, melted the middle of the stack at 5000 K, held it at 3200 K for 4.5 ps, cooled it to 1400 K in 9 ps and then to 100 K, and relaxed it. r²SCAN in our DFT code at 500 eV (PAW, Γ point, dipole correction) then relaxed it for up to 12 steps, towards 0.12 eV/Å. Atoms tagged 0 stayed where the potentials put them, and those tagged 2 moved as one body. The undoped stacks' and crystalline oxides' values were calculated beforehand in our DFT code, with the same PAW files. A threshold shift is the vacuum step of a blank, which is the same stack with a layer of HfO₂, less this stack's. The learned potential is poor for open 4f shells, so it melted Y in place of Tb, and only the DFT relaxation tells the two apart. There Tb is trivalent, with its 4f electrons held in the core, so their levels are left out of the gap. The blank's layer has as many cations as this one. What HSE06 adds to the blank is taken from a blank with eight. No cell was tested for whether bonds still join the silica to the hafnia.", "check_against_measurements": "At this dose the method failed its check. With La, Al and Y, mean shifts from the blank were 0.37 V off, where predicting no shift gives 0.29, though the three came out in the measured order. From the stack with no layer, which wasn't the check's zero, they were 0.20 V off. The measured values were interpolated or scaled from other doses, and the other elements and quantities are unchecked at this one. No measured shift was compared for Tb.", "limits": "There is no silicon channel, gate metal or fixed charge, and the layer was put at the interface by hand. The potentials have no explicit long-range electrostatics. PET-MAD's energies favour large dipoles more than r²SCAN's do, so it probably exaggerates differences between layers. The slab's free faces can set its gap. The melt's height is fixed by an assumed volume for each oxide, which the added thickness mostly repeats.", "note": "This is one small glass. Its step scatters from glass to glass by 0.6 to 1.2 V, depending on the layer, so only the mean of many is a prediction. A state's shares are as our DFT code divides it among the atoms, and another division would give other shares.", "caution": "Some of these results are doubtful; see the notes after them.", "zero_of_the_shifts": "The blank only adds HfO₂ to HfO₂, which should shift nothing, yet its vacuum step lies 0.41 ± 0.05 V from that of the stack with no layer, for an unknown cause. So the zero of these shifts is unsure by about that much, and those from the blank were mostly more negative than the measured ones.", "threshold_shift_of_all_cells_V": {"mean": -0.633, "standard_error": 0.089, "cells": 128, "mean_from_the_stack_with_no_layer": -0.223}, "r2SCAN": {"vacuum_step_hafnia_less_silica_eV": -0.69, "slab_gap_eV": 4.316, "highest_filled_state_shares": {"O": 0.95, "Si": 0.0, "Hf": 0.01, "Tb": 0.04}, "lowest_empty_state_shares": {"O": 0.58, "Si": 0.04, "Hf": 0.18, "Tb": 0.2}, "threshold_shift_V": -0.709, "largest_force_left_eV_per_angstrom": 0.089, "dopants": {"Tb": {"effective_coordination_number": 5.6, "oxygen_bond_angstrom": 2.306, "share_of_its_oxygens_on_Si": 0.16, "share_of_its_oxygens_on_Hf": 0.68}}, "Si_O_Si_bridges": 45, "oxygens_on_one_Si": 6, "O_O_bonds": 0}, "structure_from_the_learned_potentials": {"cell_angstrom": [10.5, 10.5, 30.0], "elements": "O Si O O O Si Si Si Si O O Si O O Si O O Si O O O Si O O O O O Si Si Si O O O O O Si O Si O Si O O O Si Si O O O Si Si O O Si O Si O O O O O O Si O O Si O O O O O O Si Hf O O Hf O Hf O Hf O O Hf O Hf O O O O O Hf Hf Hf O O Hf O O O Hf O Hf O Hf O O O O Hf Hf Hf Hf O Hf O O O Hf O O O O O Hf O Hf O O O O Hf O O O O Hf O O O O O Hf O O O O Tb Tb O O Tb O O Tb Tb Tb Tb O Tb O O O O O Tb O O O O O Tb O Tb Tb", "tags": "000101101000011110101101111000110100010111000001100111101000011001010111222211211122221111112221221122221111221112222112212122111112211121222211111111111111111111111111111111", "positions_angstrom": [[9.705, 2.914, 5.149], [5.353, 4.503, 6.56], [2.316, 9.972, 5.673], [6.098, 3.676, 10.486], [0.91, 6.389, 7.489], [9.378, 7.77, 11.877], [6.043, 0.709, 13.224], [0.956, 6.766, 5.89], [1.886, 7.385, 11.461], [6.154, 0.969, 7.755], [7.594, 1.298, 5.587], [10.492, 2.656, 8.299], [0.578, 3.699, 7.203], [7.591, 0.622, 10.727], [4.897, 2.666, 10.969], [1.709, 7.408, 9.856], [1.639, 10.254, 10.51], [9.18, 1.547, 5.925], [5.221, 9.992, 9.881], [6.654, 5.392, 6.18], [1.064, 3.688, 11.635], [2.278, 10.317, 12.045], [1.204, 1.643, 8.677], [1.498, 0.024, 13.542], [7.266, 8.66, 10.03], [5.661, 2.041, 12.299], [8.925, 3.88, 12.144], [7.882, 5.614, 7.186], [3.874, 9.891, 6.21], [2.011, 6.292, 8.675], [0.444, 7.426, 12.205], [6.484, 6.204, 9.883], [5.508, 2.968, 6.042], [2.562, 5.958, 11.857], [10.183, 0.298, 5.576], [0.75, 9.684, 6.139], [4.953, 0.424, 5.507], [7.702, 7.221, 9.5], [9.308, 1.839, 7.524], [2.35, 4.513, 11.092], [9.79, 0.017, 9.563], [3.659, 3.627, 11.412], [0.666, 5.363, 5.067], [6.073, 1.426, 6.189], [3.725, 6.947, 6.372], [9.153, 5.271, 6.341], [5.13, 4.514, 8.181], [2.157, 4.885, 9.494], [10.041, 3.154, 11.306], [10.303, 4.247, 5.882], [4.221, 5.457, 5.915], [9.902, 3.249, 9.681], [0.842, 0.108, 9.118], [9.278, 9.43, 11.899], [6.318, 4.696, 9.287], [3.804, 10.355, 7.774], [9.929, 1.52, 11.75], [2.442, 7.147, 5.436], [4.506, 8.368, 6.135], [0.769, 9.697, 7.772], [0.193, 8.203, 5.673], [6.539, 9.868, 10.77], [6.152, 9.829, 12.342], [7.91, 7.113, 7.836], [4.909, 0.551, 8.724], [4.481, 8.501, 18.982], [7.689, 4.542, 8.407], [4.48, 1.844, 9.627], [3.37, 6.848, 7.969], [3.337, 0.984, 12.175], [9.038, 7.037, 10.441], [9.158, 0.29, 10.998], [0.827, 6.395, 24.495], [0.819, 2.393, 22.927], [0.827, 4.918, 23.111], [4.325, 1.141, 24.507], [9.538, 8.778, 21.149], [9.328, 7.073, 14.97], [2.577, 5.244, 24.927], [0.768, 1.949, 20.804], [6.083, 1.018, 21.001], [4.374, 2.536, 15.964], [6.074, 3.804, 23.401], [6.077, 10.493, 24.933], [0.823, 1.138, 24.506], [7.823, 10.172, 23.112], [9.519, 0.968, 20.895], [2.561, 3.532, 21.253], [0.735, 3.342, 19.312], [9.94, 4.633, 17.518], [7.845, 2.108, 20.741], [4.396, 7.632, 20.809], [7.825, 6.394, 24.497], [4.322, 7.642, 22.919], [0.825, 10.173, 23.105], [9.648, 4.781, 19.656], [2.574, 2.435, 24.881], [7.82, 2.394, 22.921], [9.566, 6.298, 21.015], [2.518, 4.412, 19.394], [6.078, 7.684, 24.875], [7.824, 1.143, 24.505], [4.326, 10.169, 23.118], [2.575, 3.803, 23.405], [0.88, 6.664, 15.722], [9.437, 4.994, 14.93], [7.853, 7.117, 16.248], [6.145, 3.559, 21.19], [6.075, 9.056, 23.402], [9.574, 9.059, 23.391], [5.807, 4.917, 19.685], [0.815, 4.456, 15.807], [7.571, 8.544, 19.133], [4.326, 6.389, 24.502], [2.569, 7.687, 24.872], [9.567, 2.439, 24.883], [7.821, 7.644, 22.912], [0.686, 7.585, 20.802], [6.027, 8.878, 21.213], [9.576, 5.249, 24.925], [4.324, 4.918, 23.112], [9.569, 3.539, 21.295], [9.575, 7.69, 24.862], [4.306, 2.016, 20.758], [4.322, 2.39, 22.922], [2.574, 9.055, 23.397], [3.871, 5.931, 19.803], [8.193, 3.335, 19.108], [1.158, 5.969, 19.6], [2.564, 8.478, 21.206], [7.809, 7.374, 20.754], [9.576, 10.495, 24.923], [6.075, 5.243, 24.925], [2.246, 9.262, 16.726], [5.713, 5.414, 17.692], [6.088, 10.12, 19.394], [2.57, 10.492, 24.926], [0.862, 8.541, 19.025], [7.824, 4.922, 23.11], [0.827, 7.644, 22.908], [6.072, 2.435, 24.876], [9.573, 3.806, 23.406], [3.9, 7.058, 16.171], [0.376, 2.432, 15.646], [2.675, 8.651, 12.192], [4.972, 0.52, 14.41], [9.651, 2.229, 17.603], [9.452, 9.902, 19.016], [2.329, 4.821, 17.337], [6.349, 4.75, 14.998], [1.915, 8.553, 14.785], [6.027, 9.922, 17.261], [7.891, 2.779, 16.205], [2.119, 7.127, 17.581], [2.504, 10.215, 18.803], [7.74, 4.92, 16.901], [7.82, 3.609, 13.984], [4.332, 3.433, 19.263], [3.057, 1.932, 14.301], [7.452, 1.141, 14.006], [4.426, 0.768, 19.082], [7.696, 0.824, 19.041], [2.456, 4.075, 14.668], [10.242, 8.861, 14.815], [6.146, 1.303, 16.23], [2.533, 0.95, 20.829], [8.551, 7.221, 13.133], [6.03, 6.36, 21.06], [0.654, 0.865, 18.885], [9.309, 0.232, 16.793], [9.765, 0.463, 14.783], [7.791, 5.787, 19.306], [5.775, 7.79, 17.107], [4.312, 4.756, 15.905]]}, "structure_after_r2SCAN": {"cell_angstrom": [10.5, 10.5, 30.0], "elements": "O Si O O O Si Si Si Si O O Si O O Si O O Si O O O Si O O O O O Si Si Si O O O O O Si O Si O Si O O O Si Si O O O Si Si O O Si O Si O O O O O O Si O O Si O O O O O O Si Hf O O Hf O Hf O Hf O O Hf O Hf O O O O O Hf Hf Hf O O Hf O O O Hf O Hf O Hf O O O O Hf Hf Hf Hf O Hf O O O Hf O O O O O Hf O Hf O O O O Hf O O O O Hf O O O O O Hf O O O O Tb Tb O O Tb O O Tb Tb Tb Tb O Tb O O O O O Tb O O O O O Tb O Tb Tb", "tags": "000101101000011110101101111000110100010111000001100111101000011001010111222211211122221111112221221122221111221112222112212122111112211121222211111111111111111111111111111111", "positions_angstrom": [[9.705, 2.914, 5.149], [5.353, 4.503, 6.56], [2.316, 9.972, 5.673], [6.055, 3.655, 10.488], [0.91, 6.389, 7.489], [9.364, 7.795, 11.761], [5.829, 0.537, 13.115], [0.956, 6.766, 5.89], [1.864, 7.361, 11.408], [6.154, 0.969, 7.755], [7.594, 1.298, 5.587], [10.492, 2.656, 8.299], [0.578, 3.699, 7.203], [7.487, 0.577, 10.689], [4.828, 2.654, 10.933], [1.681, 7.405, 9.82], [1.556, 10.167, 10.449], [9.18, 1.547, 5.925], [5.173, 9.937, 9.822], [6.654, 5.392, 6.18], [0.98, 3.673, 11.579], [2.19, 10.229, 11.965], [1.204, 1.643, 8.677], [1.298, -0.177, 13.368], [7.25, 8.625, 9.99], [5.568, 1.936, 12.214], [8.789, 3.949, 11.95], [7.882, 5.614, 7.186], [3.874, 9.891, 6.21], [2.011, 6.292, 8.675], [0.423, 7.468, 12.161], [6.526, 6.176, 9.908], [5.508, 2.968, 6.042], [2.48, 5.924, 11.845], [10.183, 0.298, 5.576], [0.75, 9.684, 6.139], [4.953, 0.424, 5.507], [7.723, 7.201, 9.476], [9.308, 1.839, 7.524], [2.283, 4.483, 11.074], [9.727, 0.082, 9.507], [3.607, 3.621, 11.37], [0.666, 5.363, 5.067], [6.073, 1.426, 6.189], [3.725, 6.947, 6.372], [9.153, 5.271, 6.341], [5.13, 4.514, 8.181], [2.134, 4.878, 9.476], [9.951, 3.184, 11.245], [10.303, 4.247, 5.882], [4.221, 5.457, 5.915], [9.862, 3.269, 9.626], [0.793, 0.114, 9.094], [9.239, 9.462, 11.843], [6.321, 4.681, 9.296], [3.804, 10.355, 7.774], [9.791, 1.555, 11.715], [2.442, 7.147, 5.436], [4.506, 8.368, 6.135], [0.769, 9.697, 7.772], [0.193, 8.203, 5.673], [6.475, 9.791, 10.718], [5.986, 9.664, 12.239], [7.91, 7.113, 7.836], [4.909, 0.551, 8.724], [3.974, 8.145, 18.506], [7.689, 4.542, 8.407], [4.432, 1.831, 9.595], [3.37, 6.848, 7.969], [3.164, 0.961, 12.13], [9.135, 7.098, 10.292], [9.066, 0.315, 10.933], [0.32, 6.049, 24.002], [0.312, 2.047, 22.434], [0.32, 4.572, 22.618], [3.818, 0.795, 24.014], [9.015, 8.454, 20.665], [9.073, 6.871, 14.693], [2.069, 4.898, 24.434], [0.265, 1.607, 20.339], [5.598, 0.685, 20.563], [4.149, 2.409, 15.728], [5.567, 3.458, 22.908], [5.57, 10.147, 24.44], [0.316, 0.792, 24.014], [7.316, 9.826, 22.62], [8.981, 0.643, 20.356], [2.088, 3.207, 20.782], [0.278, 2.999, 18.847], [9.588, 4.408, 17.128], [7.331, 1.804, 20.235], [3.908, 7.277, 20.332], [7.318, 6.048, 24.004], [3.814, 7.296, 22.426], [0.318, 9.827, 22.612], [9.199, 4.481, 19.227], [2.066, 2.089, 24.388], [7.313, 2.048, 22.428], [9.069, 5.979, 20.576], [2.055, 4.067, 18.928], [5.57, 7.338, 24.382], [7.317, 0.797, 24.012], [3.819, 9.823, 22.625], [2.068, 3.457, 22.912], [0.581, 6.407, 15.408], [9.103, 4.798, 14.586], [7.548, 6.94, 15.897], [5.662, 3.238, 20.7], [5.568, 8.71, 22.91], [9.067, 8.713, 22.898], [5.338, 4.601, 19.179], [0.477, 4.251, 15.428], [7.048, 8.234, 18.657], [3.818, 6.043, 24.009], [2.062, 7.341, 24.379], [9.06, 2.093, 24.39], [7.314, 7.298, 22.419], [0.164, 7.26, 20.324], [5.512, 8.534, 20.737], [9.069, 4.903, 24.432], [3.817, 4.572, 22.619], [9.089, 3.193, 20.812], [9.068, 7.344, 24.369], [3.828, 1.704, 20.302], [3.814, 2.044, 22.429], [2.066, 8.709, 22.904], [3.382, 5.623, 19.262], [7.729, 3.056, 18.617], [0.714, 5.612, 19.238], [2.063, 8.184, 20.659], [7.318, 7.057, 20.271], [9.069, 10.149, 24.43], [5.568, 4.897, 24.432], [1.915, 9.008, 16.454], [5.29, 5.192, 17.225], [5.572, 9.798, 18.96], [2.063, 10.146, 24.433], [0.297, 8.16, 18.531], [7.317, 4.576, 22.617], [0.32, 7.298, 22.416], [5.565, 2.089, 24.383], [9.066, 3.46, 22.913], [3.486, 6.872, 15.645], [0.175, 2.154, 15.313], [2.704, 8.599, 12.088], [4.746, 0.344, 14.264], [9.33, 1.996, 17.175], [8.939, 9.606, 18.5], [1.962, 4.555, 16.914], [6.041, 4.621, 14.545], [1.715, 8.256, 14.524], [5.548, 9.64, 16.862], [7.613, 2.63, 15.782], [1.865, 6.842, 17.292], [2.029, 9.807, 18.555], [7.394, 4.722, 16.488], [7.461, 3.37, 13.595], [3.878, 3.117, 18.8], [2.672, 1.691, 14.283], [7.273, 0.909, 13.797], [3.922, 0.45, 18.66], [7.102, 0.573, 18.505], [2.125, 3.843, 14.295], [10.006, 8.64, 14.592], [5.914, 1.12, 16.087], [2.047, 0.649, 20.454], [8.384, 7.168, 12.844], [5.537, 6.022, 20.561], [0.205, 0.52, 18.481], [8.839, 0.021, 16.38], [9.507, 0.214, 14.383], [7.348, 5.489, 18.846], [5.421, 7.549, 16.619], [3.998, 4.592, 15.404]]}, "notes_on_the_results": {"known_limit": "Where our DFT code holds a lanthanide's 4f shell in the core, it uses pslibrary's PAW files with an added f projector. That projector was set by agreement with VASP, so a repeat in VASP isn't wholly independent. "}, "run_times": ["melt and quench of 2 cells with the learned potential PET-MAD, 64 runs (174 atoms): 2,714 to 5,619 s each on 4 vCPUs (AMD EPYC, Intel Xeon).", "r²SCAN relaxation in our DFT code, 128 runs (174 atoms): 144 to 793 s each on 16 vCPUs (AMD EPYC, Intel Xeon).", "HSE06 single point in our DFT code, 4 runs (174 atoms): 538 to 1,112 s each on 16 vCPUs (AMD EPYC, Intel Xeon)."]}